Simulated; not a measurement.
{"formula": "Zn2NiTeO6", "space_group": "C2/c", "property": "band gap and magnetic moments under pressure", "method": {"name": "r²SCAN+U (U = 2.4 eV on Ni), from cells of slightly less and more volume with the shape and atoms relaxed, at 0 K", "program": "dft", "known_error": "In our tests of r²SCAN on nine mostly stiff crystals without moments, the gap's dE/d ln V was on average 1.0 eV from the measured one and its dE/dP 7 meV per GPa, though a soft crystal's error per GPa can be many times that, and those tests say nothing of a magnet's slopes."}, "notes": ["The slopes leave out spin–orbit coupling, which can change them.", "The remaining notes are on the crystal's structure and ground state.", "In our tests on oxides of divalent Mn or Ni, the gap in r²SCAN with a U was mostly too narrow, by up to 1.8 eV.", "r²SCAN+U can choose the wrong magnetic order, or give one to a crystal that really has none."], "caution": "Some of these results are doubtful; see the notes after them.", "structure": {"cell": {"a": 10.149, "b": 8.578, "c": 5.352, "beta": 111.36}, "sites": [["Zn", "8f", 0.2048, 0.091, 0.3667], ["Ni", "4e", 0, 0.4126, 0.25], ["Te", "4e", 0, 0.7572, 0.25], ["O", "8f", 0.1066, 0.4073, 0.9898], ["O", "8f", 0.1155, 0.087, 0.9783], ["O", "8f", 0.1243, 0.2591, 0.5375]], "relaxed_in": "r²SCAN+U (U = 2.4 eV on Ni)", "starting_structure": "a calculated one from the Alexandria database"}, "values": {"gap_slope_with_pressure_meV_per_GPa": 31.7, "gap_slope_with_log_volume_eV": -4.44, "least_direct_gap_slope_with_log_volume_eV": -5.02, "log_moment_slope_with_log_volume": -0.03, "hydrostatic_bulk_modulus_GPa": 140}, "ground_state": {"method": "r²SCAN+U", "program": "dft", "energy_above_hull_meV_per_atom": 46, "band_gap_eV": 1.17, "band_gap_with_spin_orbit_eV": 1.17, "magnetic_order": "ferromagnetic", "kind_of_order_is_decided_in_this_method": false}, "notes_on_the_results": {"notes": ["With 2% less and more volume (steps of 0.02 in ln V), and the shape and atoms relaxed, in the same magnetic order, the pressure changes by +2.97 and −2.63 GPa, which is a bulk modulus of 140 GPa. Each 1% of volume changes a by 0.33%, b by 0.25% and c by 0.24%, and the angles too.", "The r²SCAN+U gap changes by +94 meV when squeezed and by −84 meV when stretched, so dE/d ln V is −4.44 eV and dE/dP is 31.7 meV per GPa.", "The least direct gap changes by +106 meV when squeezed and by −95 meV when stretched, so its dE/d ln V is −5.02 eV and its dE/dP is 35.9 meV per GPa.", "The integral of the spin density's size, which is 0.21 μB per atom, changes by +0.05% when squeezed and by −0.05% when stretched, so d ln m/d ln V is −0.03. The net moment doesn't change.", "In this method a strain lowers the structure's energy, so it is mechanically unstable, and these results are for it with its symmetry kept.", "The remaining notes are on the crystal's structure and ground state.", "The magnetic order is undecided, since the lowest states are too close to rank with confidence.", "The gap depends on the order: in r²SCAN+U and on the same k-points, another state, with opposed spins and no net moment, has a gap that is 0.07 eV wider."]}, "run_times": {"this_property": ["r²SCAN+U relaxation in a fixed cell, 9 runs (20 atoms, 175 k-points, spin-polarised): from 29 s (4 steps) to 52 s (5 steps) on 16 vCPUs (AMD EPYC), summing to 6.0 min.", "r²SCAN+U single point with band energies, 3 runs (20 atoms, 175 k-points, bands at 53 k-points, spin-polarised): 22 to 29 s each on 16 vCPUs (AMD EPYC), summing to 75 s.", "Together these used 1.9 vCPU-hours."]}}